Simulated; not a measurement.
{"formula": "ZrTaVO6", "space_group": "P4_2nm", "property": "lattice thermal conductivity", "of": {"temperature_K": 600}, "method": {"name": "the phonons' Boltzmann equation with three-phonon, four-phonon and isotope scattering but none by spins, and wave-like tunnelling between branches, on forces from r²SCAN+U", "program": "The DFT code, phono3py 4.13 and FourPhonon 1.3, with our own scripts for the force constants", "known_error": "In our test of r²SCAN near 300 K on 7 crystals with such strongly damped phonons, it was typically a factor of 1.4 from the measured value, and mostly too low. None of those was a metal or a magnet, or held hydrogen."}, "notes": ["Ta and V are ordered here on sites with like surroundings, over which a real sample may mix them at random. The conductivity is the ordered model's. Scattering by disorder is left out, so the disordered alloy's may be several times lower, above all where it mixes unlike masses.", "The conductivity is a mean over directions, for the perfect lattice as it is at 0 K, whether or not that survives to this temperature.", "The force constants were fitted to the forces in 40 randomly displaced supercells, with Born charges found by perturbation theory with PBEsol+U, on the crystal as relaxed in that, with a U of 2.4 eV on V.", "The strongest bonds set the cubic forces' share, which says little of a loosely held atom.", "The carriers' medians are weighted by the heat that each mode carries, and that of the free path needn't be the product of the other two. These medians follow whichever modes still carry the heat, so more scattering can raise them.", "Branches are counted from the lowest at each wavevector.", "The phonons' mesh has 405 wavevectors, and a listed mode's share of the heat is that of all its equivalent wavevectors together. The modes nearest Γ also stand for the longer waves that the mesh misses, so their shares, and those of the lowest frequencies, depend on the mesh.", "Tunnelling between branches is in the conductivity, and is left out of the shares of the heat and of the medians.", "The heat capacity and the diffusivity too are the vibrations' alone.", "Wavevectors q are in the reciprocal axes of the conventional cell.", "The values leave out spin–orbit coupling.", "The remaining notes are on the crystal's structure and ground state.", "In our tests on oxides, the gap in r²SCAN with a U missed measured ones by 0.5 eV on average, and was about as often too wide as too narrow.", "r²SCAN+U can choose the wrong magnetic order, or give one to a crystal that really has none."], "caution": "Some of these results are doubtful; see the notes after them.", "structure": {"cell": {"a": 4.743, "c": 9.355}, "sites": [["Zr", "2a", 0, 0, 0], ["Ta", "2a", 0, 0, 0.3367], ["V", "2a", 0, 0, 0.67], ["O", "4c", 0.1898, 0.1898, 0.4998], ["O", "4c", 0.1983, 0.1983, 0.1783], ["O", "4c", 0.2034, 0.2034, 0.8324]], "relaxed_in": "r²SCAN+U (U = 1 eV on V)", "starting_structure": "a calculated one from the Alexandria database"}, "values": {"conductivity_W_per_m_K": 3.7, "conductivity_by_axis_W_per_m_K": {"a": 3.9, "b": 3.9, "c": 3.5}, "isotopically_pure_conductivity_W_per_m_K": 3.8, "conductivity_in_100_nm_grains_W_per_m_K": 3.1, "conductivity_by_axis_within_one_100_nm_grain_W_per_m_K": {"a": 3.2, "b": 3.2, "c": 2.8}, "frequency_below_which_heat_is_carried_in_100_nm_grains_cm-1": {"50%": 81, "90%": 260}, "percent_of_heat_by_the_lowest_three_branches_in_100_nm_grains": 50, "lattice_thermal_diffusivity_mm2_per_s": 1.1, "isochoric_heat_capacity_MJ_per_m3_K": 3.28, "heat_carriers": {"median_free_path_nm": 13, "median_speed_km_per_s": 3.3, "median_lifetime_ps": 3.0, "percent_of_heat_capacity_that_carries_half_the_heat": 0.57}, "frequency_below_which_heat_is_carried_cm-1": {"50%": 74, "90%": 232}, "percent_of_heat_by_frequency_cm-1": {"0 to 50": 27, "50 to 100": 43, "100 to 150": 12, "150 to 200": 5, "200 to 250": 4, "250 to 300": 3, "300 to 350": 2, "over 350": 4}, "percent_of_heat_by_branch": {"1": 23, "2": 18, "3": 17, "4": 7, "5": 13, "6": 2, "7 to 54": 20}, "modes_that_carry_the_most_heat": [{"branch": 1, "at": "q = (1/9, 0, 0)", "equivalent_wavevectors": 4, "frequency_cm-1": 29, "speed_km_per_s": 3.5, "lifetime_ps": 36, "percent_of_heat": 5.9}, {"branch": 3, "at": "q = (1/9, 0, 0)", "equivalent_wavevectors": 4, "frequency_cm-1": 51, "speed_km_per_s": 6.3, "lifetime_ps": 8.6, "percent_of_heat": 4.5}, {"branch": 3, "at": "q = (0, 0, 1/5)", "equivalent_wavevectors": 2, "frequency_cm-1": 56, "speed_km_per_s": 7.7, "lifetime_ps": 13, "percent_of_heat": 4.3}, {"branch": 5, "at": "q = (1/9, 0, 1/5)", "equivalent_wavevectors": 8, "frequency_cm-1": 75, "speed_km_per_s": 6.5, "lifetime_ps": 4.7, "percent_of_heat": 4.3}, {"branch": 1, "at": "q = (1/9, 0, 1/5)", "equivalent_wavevectors": 8, "frequency_cm-1": 38, "speed_km_per_s": 3.4, "lifetime_ps": 16, "percent_of_heat": 4.1}, {"branch": 2, "at": "q = (1/9, 0, 0)", "equivalent_wavevectors": 4, "frequency_cm-1": 43, "speed_km_per_s": 5.4, "lifetime_ps": 7.7, "percent_of_heat": 2.9}, {"branch": 1, "at": "q = (1/9, 1/9, 0)", "equivalent_wavevectors": 4, "frequency_cm-1": 28, "speed_km_per_s": 2.4, "lifetime_ps": 43, "percent_of_heat": 2.7}, {"branch": 2, "at": "q = (1/9, 0, 1/5)", "equivalent_wavevectors": 8, "frequency_cm-1": 48, "speed_km_per_s": 4.6, "lifetime_ps": 6.0, "percent_of_heat": 2.7}], "heat_capacity_weighted_anharmonic_linewidth_percent_of_frequency": 5.6, "cubic_forces_at_classical_thermal_displacements_percent_of_harmonic": 21, "four_phonon_percent_of_heat_carrying_phonons_scattering": 13, "tunnelling_percent_of_conductivity": 24}, "ground_state": {"method": "r²SCAN+U", "program": "dft", "energy_above_hull_meV_per_atom": 35, "magnetic_order": "antiferromagnetic", "kind_of_order_is_decided_in_this_method": false}, "notes_on_the_results": {"notes": ["The forces are those of the antiferromagnetic state that was calculated, at 0 K. Its spins or orbitals then have less symmetry than the crystal, so the fit averages the force constants over their domains, and misses the harmonic forces by 1.4%. Heat that the spins carry is left out, and so is their scattering of phonons. That scattering would lower the lattice's part, above all where the spins are disordered. In our test at 300 K, MnF₂, MnO and MnTe, and NiO and Fe₂O₃ with a U, came out at 0.7 to 1.4 times their measured conductivities, but Cr₂O₃ at 3.4 times.", "The conductivity would be 11% higher without four-phonon scattering, and unchanged in the relaxation-time approximation.", "Our own correction for the longest sound waves, which phono3py's mesh samples poorly, gives 12% of the conductivity.", "The grains' walls are taken to scatter every phonon. The conductivity in grains includes 0.90 W/(m K) of tunnelling, which was calculated again with the walls' scattering added to the modes' widths. The values by axis within one grain include tunnelling.", "Tunnelling isn't calculated again for the mean values without four-phonon scattering and with one isotope of each element, but is held at 0.90 W/(m K).", "By the fitted force constants, the lowest optical mode at Γ is 62 cm⁻¹, moving the atoms mostly perpendicular to c, with 58% of its kinetic energy on Ta and 38% on Zr; and the lowest mode of the waves that double the cell, at Z, is 49 cm⁻¹, moving the atoms mostly perpendicular to c, with 62% of its kinetic energy on Ta, 18% on Zr and 13% on O. A mode can be low because its atoms are heavy, so these shares needn't show which atom is held most loosely. But a separate calculation by frozen waves gave 29 cm⁻¹ for the lowest mode of the waves that double the cell. So at least one of the two calculations is off there, and the conductivity may be too.", "At 600 K its phonons are strongly damped. Heat then also shifts their frequencies, which is left out, and can change the value by a third or more.", "A separate calculation of its harmonic spectrum, by frozen waves, found no imaginary mode at its own wavevectors.", "The remaining notes are on the crystal's structure and ground state.", "The magnetic order is undecided, since the lowest states are too close to rank with confidence.", "The gap depends on the order: in r²SCAN+U and on the same k-points, another state, with a net moment of 2.0 μB per formula unit, has a gap that is 0.09 eV narrower."]}, "run_times": {"this_property": ["Drawing of randomly displaced supercells: 4 s on 4 vCPUs (AMD EPYC).", "r²SCAN+U single point, 44 runs (spin-polarised): from 79 s (108 atoms, 2×2×2 k-mesh) to 8.9 min (180 atoms, 9 k-points) on 16 vCPUs (AMD EPYC), summing to 2.6 h.", "PBEsol+U single point, 2 runs (36 atoms, 24 k-points, spin-polarised): 52 to 54 s each on 4 vCPUs (AMD EPYC).", "PBEsol+U single point (36 atoms, 90 k-points, spin-polarised): 32 s on 16 vCPUs (AMD EPYC).", "PBEsol+U search for the lowest filling of the orbitals (36 atoms, 12 k-points, spin-polarised, light settings): 5.8 min on 4 vCPUs (AMD EPYC).", "PBEsol+U relaxation (36 atoms, 24 k-points, spin-polarised, 5 steps): 29 s on 16 vCPUs (AMD EPYC).", "PBEsol+U single point with band energies, 3 runs (36 atoms, 90 k-points, spin-polarised): from 38 s (bands at 9 k-points) to 95 s (bands at 75 k-points) on 16 vCPUs (AMD EPYC), summing to 3.0 min.", "PBEsol+U DFPT permittivity and Born charges with their ground state (36 atoms, 60 k-points, 240-point k-mesh for the field's response in a reduced basis, spin-polarised): 11 min on 32 vCPUs (AMD EPYC).", "phono3py and FourPhonon, phonon Boltzmann transport with three-phonon scattering and randomly sampled four-phonon processes, after a fit of force constants to given forces (18 atoms, 405 three-phonon q-points): 2.8 min on 16 vCPUs (Intel Xeon).", "Together these used 50 vCPU-hours."]}}